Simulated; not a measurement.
{"formula": "FeV2O4", "space_group": "Fd-3m", "property": "relaxed structure and ground state", "method": {"name": "revPBE", "program": "dft", "in_general": "The crystal is relaxed with density functional theory in a plane-wave PAW code, using revPBE, a GGA functional, with spin. DFT starts from a learned potential's guess (PET-MAD or PET-OMat) where that lies near the starting structure, and from the starting structure too where the guess goes far. A few collinear magnetic orders are tried wherever a moment survives, and the relaxation keeps the starting symmetry unless such an order lowers it. All this is at 0 K, for perfectly ordered crystals, without zero-point energy, spin–orbit coupling, a Hubbard U or long-range dispersion forces.", "caveats": ["The ground state's runs didn't search the filling of the open d or f shell, so a state of lower energy, perhaps with a gap, may have been missed."]}, "structure": {"origin_choice": 2, "cell": {"a": 8.473}, "sites": [["Fe", "8a", 0.125, 0.125, 0.125], ["V", "16d", 0.5, 0.5, 0.5], ["O", "32e", 0.2589, 0.2589, 0.2589]], "relaxed_in": "revPBE", "starting_structure": "a measured one from the Crystallography Open Database", "before_relaxation": {"space_group": "Fd-3m", "origin_choice": 2, "cell": {"a": 8.453}, "sites": [["Fe", "8a", 0.125, 0.125, 0.125], ["V", "16d", 0.5, 0.5, 0.5], ["O", "32e", 0.261, 0.261, 0.261]]}}, "values": {"volume_Å3_per_atom": 10.86, "density_g_per_cm3": 4.84, "formation_energy_eV_per_atom": -1.789, "band_gap_eV": 0.0, "magnetic_order": "ferrimagnetic", "net_spin_moment_μB_per_formula_unit": 0.0, "largest_atomic_spin_moment_μB": 3.18}, "measured": ["Measured at an unlisted temperature: a = 8.453 Å (Reuter et al., Zeitschrift für anorganische und allgemeine Chemie, 1969; COD 9012329). The relaxed volume is 0.7% larger. In the measured cell, the relaxed fractional coordinates put every atom within 0.04 Å of its measured place."], "notes_on_the_results": {"notes": ["Relaxed FeV₂O₄: space group Fd-3m, 14 atoms in the primitive cell, 10.86 Å³ per atom, 4.84 g/cm³", "Neighbours: Fe has 4 O at 1.96 Å [FeO₄ tetrahedron]. V has 6 O at 2.05 Å [VO₆ octahedron, angles 86 to 94°]. O has 1 Fe at 1.96 Å and 3 V at 2.05 Å. The shortest V–V distance is 3.00 Å, Fe–V 3.51 Å and Fe–Fe 3.67 Å.", "Formation energy: −1.789 eV per atom, from ferromagnetic bcc Fe (space group Im-3m), bcc V (space group Im-3m) and O₂ molecules.", "Magnetism: ferrimagnetic, with no net moment. Spins are parallel out to 3.00 Å, and opposed in all of the Fe–V pairs at 3.51 Å and in none of the Fe–Fe pairs at 3.67 Å. The moments within atomic spheres, whose radii are about 0.4 of each atom's shortest bond and so grow with it, are Fe 3.18, V −1.53, O 0.08 μB.", "This is the lowest state found from 20 collinear starts. On the structure relaxed from parallel spins, rougher runs with fewer k-points give the states these energies in meV per Fe or V atom, by the share of pairs that are opposed: this order (none of V–V at 3.01 Å, all of Fe–V at 3.53 Å and none of Fe–Fe at 3.68 Å), −173; half of V–V at 3.01 Å, 3/4 of Fe–V at 3.53 Å and none of Fe–Fe at 3.68 Å, −143; 2/3 of V–V at 3.01 Å, half of Fe–V at 3.53 Å and all of Fe–Fe at 3.68 Å, −126; parallel, 0. With each relaxed and with the full k-points, this state lies 180 meV per Fe or V atom below parallel spins. The list leaves out further states, from −118 up.", "Band gap (revPBE): none, so it is a metal. The density of states at the Fermi level, averaged over about 0.1 eV, is 1.05 per eV per atom. Its spin polarisation is 100%, in favour of the spin of the negative moments. It is a half-metal: the spin of the positive moments has a gap of 1.94 eV, with the Fermi level 1.61 eV above the gap's lower edge."]}, "run_times": {"this_calculation": ["revPBE single point, 29 runs: from 5 s (14 atoms, 5×5×5 k-mesh, spin-polarised, light settings) to 42 s (28 atoms, 64 k-points, spin-polarised, light settings) on 4 vCPUs, summing to 4.6 min.", "revPBE single point (28 atoms, 64 k-points, spin-polarised, light settings): 15 s on 16 vCPUs (Intel Xeon).", "revPBE relaxation, 2 runs (14 atoms, 6×6×6 k-mesh, spin-polarised, 5 steps): 8 to 16 s each on 4 vCPUs.", "revPBE relaxation (14 atoms, 6×6×6 k-mesh, spin-polarised, 8 steps): 15 s on 16 vCPUs (AMD EPYC).", "revPBE single point with band energies (14 atoms, 9×9×9 k-mesh, bands at 68 k-points, spin-polarised): 6 s on 16 vCPUs (AMD EPYC).", "revPBE single point with band energies (14 atoms, 9×9×9 k-mesh, bands at 2 k-points, spin-polarised): 9 s on 4 vCPUs (AMD EPYC).", "Together these used 30 vCPU-minutes."]}}